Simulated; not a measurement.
{"formula": "Sr2YWO6", "space_group": "P2_1/c", "property": "relaxed structure and formation energy", "method": {"name": "r²SCAN+U (U = 3 eV on W)", "program": "dft", "known_error": "On oxides and halides with a U in our tests, it missed measured formation enthalpies by 0.03 eV per atom and volumes by 1% on average. Its competing phases and elements may have used any of our builds. Put on one zero, their energies agreed within 0.13 meV per atom in nine of ten, but about one magnetic run in fifty ended in another state."}, "notes": ["A learned potential took the relaxation's first steps, and DFT finished it. No distortion of lower symmetry was looked for, except any that an order of spins or orbitals brings, so the crystal may be unstable against one.", "The values with spin–orbit coupling rest on a further run, with no atom moved and the spins started along c. All the others leave it out.", "The hull is built from a list of measured and predicted phases of these elements, in the same method. Most of those were relaxed by a learned potential and then loosely by DFT, which in a few left the potential's cell as it was.", "The energies of the metals with a U, and of O₂, F₂ and Cl₂, each have a shift that is fitted to measured formation enthalpies.", "A label such as O1 counts that element's sites, in the structure's order.", "The formation energy is relative to fcc Sr (ferromagnetic in r²SCAN, unlike the real metal; the moments lower that metal by about 8 meV per Sr atom), hcp Y (ferromagnetic in r²SCAN, unlike the real metal; the moments lower that metal by about 40 meV per Y atom), W's fitted energy and O₂'s fitted energy.", "The formation energy isn't corrected for spin–orbit coupling.", "The gap in r²SCAN+U may be too narrow, but a U on Mo or W can also open a gap in a crystal that is really a metal.", "The magnetic orders were compared without spin–orbit coupling, which is strong on W, and can change which is lowest.", "r²SCAN+U can choose the wrong magnetic order, or give one to a crystal that really has none.", "A U can give moments to a compound with one d electron that really has none, as it does the metal SrVO₃, and VO₂, whose ions really pair."], "caution": "Some of these results are doubtful; see the notes after them.", "values": {"formation_energy_eV_per_atom": -3.146, "energy_above_hull_meV_per_atom": 14, "band_gap_eV": 1.18, "gap_is_direct": false, "least_direct_gap_eV": 1.29, "density_g_per_cm3": 6.47, "volume_Å3_per_atom": 13.97, "magnetic_order": "ferromagnetic", "kind_of_order_is_decided_in_this_method": false, "net_moment_μB_per_formula_unit": 1.0, "band_gap_with_spin_orbit_eV": 1.19, "dimensions_of_bonding": 3, "is_polar": false, "nearest_neighbours_Å": {"W–O": 1.93, "Y–O": 2.22, "Sr–O": 2.51}, "neighbours": {"Sr": "10 O (8 at 2.51 to 2.88 and 2 at 3.28 to 3.32 Å) [2 more O at 3.48 to 3.57 Å]", "Y": "6 O (2 at 2.22, 2 at 2.23 and 2 at 2.27 Å) [YO₆ octahedron]", "W": "6 O (2 at 1.93 and 4 at 2.01 Å) [WO₆ octahedron]", "O1": "1 W at 1.93 Å, 1 Y at 2.27 Å and 3 Sr (1 at 2.57, 1 at 2.85 and 1 at 2.88 Å)", "O2": "1 W at 2.01 Å, 1 Y at 2.22 Å and 3 Sr (1 at 2.53, 1 at 2.84 and 1 at 2.85 Å)", "O3": "1 W at 2.01 Å, 1 Y at 2.23 Å and 4 Sr (2 at 2.51 to 2.63 and 2 at 3.28 to 3.32 Å)"}, "shortest_distances_of_other_pairs_Å": {"Sr–W": 3.39, "Sr–Y": 3.41}, "lowest_mixture_of_other_formulas": [{"formula": "Sr3WO6", "space_group": "Cc", "share_of_atoms": 0.433, "formation_energy_eV_per_atom": -2.989, "structure_is_from": "the Materials Project"}, {"formula": "Sr7W4O19", "space_group": "C2/m", "share_of_atoms": 0.3, "formation_energy_eV_per_atom": -2.918, "structure_is_from": "the Materials Project"}, {"formula": "Y2O3", "space_group": "Ia-3", "share_of_atoms": 0.25, "formation_energy_eV_per_atom": -3.96, "structure_is_from": "the Materials Project"}, {"formula": "W", "share_of_atoms": 0.017}], "energy_above_that_mixture_meV_per_atom": 14}, "structure": {"cell": {"a": 5.788, "b": 5.832, "c": 10.154, "beta": 125.39}, "sites": [["Sr", "4e", 0.2478, 0.0379, 0.7524], ["Y", "2a", 0, 0, 0], ["W", "2d", 0.5, 0, 0.5], ["O", "4e", 0.1936, 0.1873, 0.4655], ["O", "4e", 0.2648, 0.7191, 0.4584], ["O", "4e", 0.3389, 0.0188, 0.2639]], "relaxed_in": "r²SCAN+U (U = 3 eV on W)", "before_relaxation": {"source": "a calculated one from the Alexandria database", "space_group": "P2_1/c", "cell": {"a": 5.854, "b": 5.914, "c": 10.207, "beta": 124.78}, "sites": [["Sr", "4e", 0.2417, 0.0373, 0.7476], ["Y", "2a", 0, 0, 0], ["W", "2d", 0.5, 0, 0.5], ["O", "4e", 0.1773, 0.1959, 0.4587], ["O", "4e", 0.2713, 0.7282, 0.458], ["O", "4e", 0.3407, 0.0248, 0.262]]}}, "notes_on_the_results": {"notes": ["Through its 10 O, Sr shares faces with 2 Sr, 2 Y and 2 W, edges with 4 Sr, 2 Y and 2 W, and corners with 8 Sr. Through its 6 O, Y shares faces with 4 Sr, edges with 4 Sr, and corners with 6 W. Through its 6 O, W shares faces with 4 Sr, edges with 4 Sr, and corners with 6 Y.", "Another structure of this formula, one from the Materials Project in space group R-3m, lies 60 meV per atom above the crystal.", "The lowest calculated mixture of competing phases rests on the fitted energy of W, with which that metal's compounds are usually off by 0.1 eV for each of its atoms, and seldom by over 0.3. Alloys and other metal-rich compounds of W are left out in r²SCAN+U, and one of them might lower the mixture.", "The magnetic order is undecided, since the lowest states are too close to rank with confidence.", "The gap depends on the order: in r²SCAN+U and on the same k-points, another state, with opposed spins and no net moment, has a gap that is 0.26 eV wider.", "Occupations of the d shells' natural orbitals, out of 1 for each spin, with U = 3 eV on W: W, majority 0.97, 0.38, 0.36, 0.31, 0.29 and minority 0.36 × 2, 0.26 × 2, 0.22.", "The electrons with a U may settle in several states, and this is the lowest that a search found in this cell.", "The band gap is indirect, from the zone-boundary point k = (0.5, 0, −1) to Γ. Both edges of the gap belong to the majority spin. The least direct gap within one spin lies at a point near k = (0.01, 0, 0.4). Here k is in the reciprocal axes of the conventional cell."]}, "run_times": {"relaxation_and_ground_state": ["The learned potential PET-MAD, first guess at the structure, which DFT may not use (20 atoms): 14 s on 4 vCPUs (AMD EPYC).", "r²SCAN+U single point, 8 runs (20 atoms): from 11 s (36 k-points, light settings) to 36 s (36 k-points, spin-polarised) on 4 vCPUs (AMD EPYC), summing to 2.7 min.", "r²SCAN+U single point, 13 runs (spin-polarised): from 10 s (20 atoms, 36 k-points, light settings) to 3.7 min (80 atoms, 48 k-points) on 16 vCPUs (AMD EPYC), summing to 11 min.", "r²SCAN+U search for the lowest filling of the orbitals, 2 runs (20 atoms, 8 k-points, spin-polarised, light settings): 16 s to 4.5 min each on 4 vCPUs (AMD EPYC).", "r²SCAN+U relaxation (20 atoms, 72 k-points, spin-polarised, 11 steps): 35 s on 16 vCPUs (AMD EPYC).", "r²SCAN+U single point with band energies, 4 runs (20 atoms, spin-polarised): from 10 s (24 k-points, bands at 19 k-points) to 36 s (192 k-points, bands at 97 k-points) on 16 vCPUs (AMD EPYC), summing to 1.7 min.", "r²SCAN+U+SOC single point with band energies (20 atoms, 24 k-points, bands at 19 k-points): 22 s on 16 vCPUs (AMD EPYC).", "Together these used 4.1 vCPU-hours."]}}